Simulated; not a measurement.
{"formula": "Ba2CmMoO6", "space_group": "P-1", "property": "refractive index and optical absorption", "method": {"name": "r²SCAN+U by independent particles, moved to HSE06's gap, without excitons, local fields, phonons or spin–orbit coupling", "program": "dft", "known_error": "We have no test on magnets, and in our tests on 54 other crystals with direct gaps over 1.2 eV, it missed the refractive index measured below the gap by 3% on average."}, "notes": ["In a magnet one shift for all transitions is crude, and those within an ion's own shell, which colour many such crystals, are missing. With Cm, spin–orbit coupling could lower the edge by anything from almost nothing to about 1.2 eV, and no value from this spectrum is corrected for that. If p, d or f levels of Cm form a band edge, spin–orbit coupling mixes them, which can brighten a weak or forbidden transition, though not one that parity forbids, and can shrink the spread between polarisations. r²SCAN+U misplaces the f levels of Cm, so the transitions from or to them are unreliable.", "The onsets share the error of HSE06's gap. We have no test on such magnets, and in our tests on four magnetic dioxides of actinides HSE06 missed the measured gap by 0.3 eV on average.", "The remaining notes are on the crystal's structure and ground state.", "Nearly all the compounds of Cm from which the hull is built are copies of like elements' compounds, so a missing competing phase is likelier than usual.", "The gap in r²SCAN+U may be too narrow, but a U on Mo or W can also open a gap in a crystal that is really a metal.", "r²SCAN+U can choose the wrong magnetic order, or give one to a crystal that really has none.", "With a U, an order of the d orbitals can distort a crystal far more than it really does."], "caution": "Some of these results are doubtful; see the notes after them.", "structure": {"cell": {"a": 5.973, "b": 5.991, "c": 6.013, "alpha": 119.08, "beta": 119.24, "gamma": 91.11}, "sites": [["Ba", "2i", 0.2484, 0.7448, 0.4954], ["Cm", "1a", 0, 0, 0], ["Mo", "1e", 0.5, 0.5, 0], ["O", "2i", 0.2293, 0.6964, 0.0035], ["O", "2i", 0.2756, 0.2827, 0.532], ["O", "2i", 0.3014, 0.2261, 0.9771]], "relaxed_in": "r²SCAN+U (U = 2.7 eV on Mo)", "starting_structure": "a calculated one, made by putting other elements into a structure from the Materials Project or the Crystallography Open Database, with its cell estimated from like compounds, by learned potentials and a fit to DFT's volumes"}, "values": {"refractive_index_at_long_wavelengths": 2.3, "electronic_permittivity": 5.31, "refractive_index_at_589_nm": 2.53, "refractive_index_at_589_nm_by_polarisation": {"at 40° from b": 2.44, "at 52° from c": 2.45, "at 37° from a": 2.71}, "birefringence_at_long_wavelengths": 0.126, "birefringence_at_589_nm": 0.27, "abbe_number": null, "onset_of_direct_absorption_at_1_per_μm_eV": 1.96, "onset_above_band_gap_eV": 0.8, "onset_of_direct_absorption_at_10_per_μm_eV": 2.76, "direct_absorption_at_589_nm_per_μm": 3.8, "efficiency_of_an_ideal_solar_cell_0.5_μm_thick_by_direct_absorption_percent": 17.4}, "ground_state": {"method": "r²SCAN+U", "program": "dft", "energy_above_hull_meV_per_atom": 0, "magnetic_order": "antiferromagnetic"}, "notes_on_the_results": {"notes": ["Every transition is moved up by 0.28 eV, which makes the least direct gap 1.18 eV, as in HSE06. That is also its band gap, to within 0.02 eV.", "The transition across r²SCAN+U's least direct gap is forbidden or nearly so: its Kane energy 2|p|²/m is under 0.01 eV. No transition at that point up to 3.0 eV higher has a mean Kane energy of 1 eV.", "Direct absorption that is under 1 per μm, but can still matter in a thick piece, begins at the least direct gap of 1.18 eV.", "Some polarisation reaches 1 per μm at 1.94 eV, and at 2.09 eV all of them do, a spread of 0.15 eV. The first polarisation lies at 43° from a and the last at 45° from c, 87° apart.", "Up to 8 eV, the mean ε₂, smoothed by 0.1 eV, has peaks of 2.1 at 3.0 eV, 3.7 at 4.6 eV and 4.7 at 5.7 eV.", "Light of 589 nm lies above the direct gap, so the index there is the real part of a complex one, which we haven't tested and which can change fast with the wavelength. The mean index rises by 0.0050 from 656 to 486 nm, for an Abbe number of 309.5, which doesn't count, since the crystal absorbs at or near those wavelengths.", "Sunlight (AM1.5G) offers 41.6 mA/cm² above the band gap of 1.17 eV, of which a film 500 nm thick on a mirror, with no reflection at its front, absorbs 22.1. With only the radiative loss of a perfect absorber with that gap, a film's efficiency would be 17.4%.", "HSE06 can hold up moments and open a false gap in a compound of a 4d or 5d metal that is really a metal, as many ruthenates and molybdates are.", "The remaining notes are on the crystal's structure and ground state.", "The crystal's relaxation began in space group I4/m with 10 atoms in the primitive cell, and didn't keep that symmetry."]}, "run_times": {"this_property": ["HSE06 single point with band energies, 2 runs (20 atoms, 24 k-points, bands at 3 k-points, spin-polarised): 4.8 to 6.3 min each on 16 vCPUs.", "PBEsol+U single point, 2 runs (20 atoms, 8 k-points, spin-polarised): 14 to 22 s each on 4 vCPUs.", "PBEsol+U search for the lowest filling of the orbitals (20 atoms, 8 k-points, spin-polarised, light settings): 3.0 min on 4 vCPUs (Intel Xeon 6975P-C).", "r²SCAN+U single point with independent-particle optics, 2 runs (20 atoms, 144 k-points, spin-polarised): 2.1 min (1 k-point for the optics, 81 empty bands) and 46 min (119 empty bands, k·p interpolation between the k-points) on 16 vCPUs (Intel Xeon).", "Together these used 16 vCPU-hours."]}}